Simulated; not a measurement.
{"formula": "Na2Pb3HfS6", "space_group": "C2/m", "property": "electric field gradients and quadrupole couplings", "method": {"name": "r²SCAN", "program": "dft", "known_error": "In our tests on 74 crystals, 83 quadrupole couplings of various elements lay typically 10% from the measured ones, and within 25% four times in five, though small ones can be far off."}, "notes": ["The gradients are for atoms at rest. Vzz is the tensor's principal value of largest size. A coupling is the size of eQVzz/h, for the isotope's tabulated quadrupole moment Q (Stone, IAEA, INDC(NDS)-0833, 2021). A site's number counts its element's sites in the structure's order.", "Spin–orbit coupling is left out, which can move the gradients at and beside Pb and Hf. In our tests it moved some heavy elements' by next to nothing, and Bi's in Bi₂Se₃ by over half.", "We haven't compared a gradient at Pb1 and Pb2 with measurement, so the known error doesn't cover it.", "The remaining notes are on the crystal's structure and ground state.", "Without spin–orbit coupling, the gap in r²SCAN of a compound of Pb, Bi or Po can be far wider than the real one, as it is in PbTe and Bi₂Te₃.", "With spin–orbit coupling a gap in r²SCAN is usually too narrow, so it needn't be nearer the real one than the gap without."], "caution": "Some of these results are doubtful; see the notes after them.", "structure": {"cell": {"a": 7.09, "b": 12.23, "c": 6.997, "beta": 108.92}, "sites": [["Na", "4g", 0, 0.1683, 0], ["Pb", "2c", 0, 0, 0.5], ["Pb", "4h", 0, 0.3348, 0.5], ["Hf", "2b", 0, 0.5, 0], ["S", "4i", 0.2789, 0, 0.2377], ["S", "8j", 0.2239, 0.3518, 0.2185]], "relaxed_in": "r²SCAN", "starting_structure": "a calculated one from the Alexandria database"}, "values": {"sites": {"Na": {"Vzz_1e21_V_per_m2": 0.36, "asymmetry": 0.92, "Vzz_axis": "at 74° to its shortest bond (to S)", "isotope": "23Na", "quadrupole_coupling_size_MHz": 0.897, "highest_NQR_line_MHz": 0.508}, "Pb1": {"Vzz_1e21_V_per_m2": 27.4, "asymmetry": 0.17}, "Pb2": {"Vzz_1e21_V_per_m2": 8.39, "asymmetry": 0.88}, "Hf": {"Vzz_1e21_V_per_m2": 12.5, "asymmetry": 0.08, "isotope": "177Hf", "quadrupole_coupling_size_MHz": 1017, "highest_NQR_line_MHz": 218}, "S1": {"Vzz_1e21_V_per_m2": 1.66, "asymmetry": 0.86, "isotope": "33S", "quadrupole_coupling_size_MHz": 2.79, "highest_NQR_line_MHz": 1.56}, "S2": {"Vzz_1e21_V_per_m2": -1.39, "asymmetry": 0.76, "isotope": "33S", "quadrupole_coupling_size_MHz": 2.33, "highest_NQR_line_MHz": 1.27}}}, "ground_state": {"method": "r²SCAN", "program": "dft", "energy_above_hull_meV_per_atom": 34, "magnetic_order": "none"}, "notes_on_the_results": {"notes": ["Where the asymmetry is near 1, Vzz's sign and axis say little."]}, "run_times": {"this_property": ["r²SCAN single point with electric field gradients (12 atoms, 135 k-points): 31 s on 4 vCPUs (Intel Xeon)."]}}